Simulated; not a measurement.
{"formula": "GaAlF6", "space_group": "R-3", "property": "point defect", "of": {"defect": "Si on Al's site"}, "method": {"name": "HSE06 supercell at one k-point, with the atoms held where r²SCAN left them after a search in PBEsol, and corrected for its size", "program": "VASP 6.6.1, with our DFT code for the band gap and the permittivities, and pydefect 0.10.1 for the correction"}, "notes": ["Charges from +1 to −1 were calculated, in a supercell of 64 atoms whose images lie 9.8 Å apart. There, at one mean-value k-point, away from Γ, VASP relaxed ten defect structures with PBEsol, and then, with r²SCAN, the best at each charge that the defect held. A relaxation stops, often at its first step in the second functional, once it is predicted to gain under 4 meV more in the first or 8 meV in the second, and that gain is counted. One that runs out of steps may have up to 50 meV left. The size correction (after Kumagai and Oba) uses a static permittivity of 5.2 to 5.7 by axis.", "Only the nearest neighbours are listed, so longer bonds may be left out.", "The remaining notes are on the crystal's structure and ground state.", "The gap of a halide in r²SCAN is typically 25 to 35% too narrow, by our tests."], "caution": "Some of these results are doubtful; see the notes after them.", "values": {"host_band_gap_eV": 8.92, "stable_charges": [1, 0], "further_charges_may_be_stable": true, "transition_levels": [{"charges": "+1/0", "above_valence_band_eV": 8.32, "below_conduction_band_eV": 0.6}]}, "structure": {"cell": {"a": 4.903, "c": 12.792}, "sites": [["Ga", "3a", 0, 0, 0], ["Al", "3b", 0, 0, 0.5], ["F", "18f", 0.0082, 0.3986, 0.2481]], "relaxed_in": "r²SCAN", "starting_structure": "a calculated one from the Alexandria database"}, "ground_state": {"method": "r²SCAN", "program": "our DFT code", "energy_above_hull_meV_per_atom": 4, "magnetic_order": "none"}, "notes_on_the_results": {"notes": ["VASP then ran HSE06 on two of the defect's structures and on the perfect cell, with the atoms held. Those are the states that were stable in r²SCAN or might become so, and the hybrid hasn't tested any other charge. The valence-band top is the perfect cell's highest level, moved by r²SCAN's step from its k-point to the true top, and the gap of 8.9 eV is HSE06's by our DFT code.", "As the Fermi level rises through the gap, the defect's charge goes from +1 to 0. (+1/0) lies 8.32 eV above the valence-band top and 0.60 eV below the conduction-band bottom. No negative state was found to be stable in the gap (but no starting structure put a second electron into the first one's distortion).", "Counting from the valence-band top, the study from r²SCAN's energies, in the same gap, has (+1/0) at 7.01 eV. That study's energy at a charge of 0 isn't plain r²SCAN's, whose self-interaction tends to spread a carrier. The trapped electron's energy is taken from its orbital, as calculated in the same structure without that carrier.", "At a charge of +1, it has 6 F at 1.70 Å, where Al had 6 F at 1.81 Å. At a charge of 0, with one unpaired electron and 64% of the atoms' spin on one Ga, it has 6 F at 1.62 to 1.72 Å, where Al had 6 F at 1.81 Å.", "With self-interaction taken out, the study in r²SCAN traps an electron 1.92 eV from the conduction-band bottom, at a charge of 0. Methods can differ by half an eV or more on such a carrier, even on one structure.", "HSE06 often makes so wide a gap too narrow, by a few tenths of an eV or, in the widest, by over 2 eV, so levels may lie further from one edge or both than is given, and one just inside the true gap may be missed."], "on_the_method": {"known_error": "Twenty donors' levels were 0.13 eV from measured ones on average, but the eight deeper than 0.1 eV were 0.3 off and the worst 1.2."}}, "run_times": {"this_property": ["Our DFT code, r²SCAN single point (8 atoms, 100 k-points): 5 s on 4 vCPUs (AMD EPYC).", "Our DFT code, HSE06 single point with band energies (8 atoms, 4×4×4 k-mesh, bands at 1 k-point): 15 s on 16 vCPUs (AMD EPYC).", "Our DFT code, r²SCAN single point with band energies (8 atoms, 6×6×6 k-mesh, bands at 4 k-points): 6 s on 4 vCPUs (AMD EPYC).", "Our DFT code, r²SCAN DFPT Γ-point phonons, permittivity and Born charges with their ground state (8 atoms, 100 k-points, further k-points of its own for the field's response): 11 s on 16 vCPUs (AMD EPYC).", "pydefect, finite-size charge corrections, 14 runs: 2 to 3 s each on 4 vCPUs, summing to 30 s.", "Its runs, timed or not, include those on the perfect crystal, and the semilocal search for the defect's structures."]}}